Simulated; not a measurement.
{"series": "Hyperfine couplings: added H atoms in amorphous InGaZnO₄ of low density (5.53 g/cm³)", "what_changes": "the site", "about": "These values are gathered from the members' own records, and the series may have further members that aren't given here. A pair of members is compared in the methods that have both. The methods disagree on it if two put it in opposite orders, each by more than any stated margin, and it's otherwise too close to tell if one is within that margin. Signs are counted likewise. A percentage is null where the mean size is within the margin. Agreement between methods doesn't show that they're right.", "quantities": [{"quantity": "the standard deviation of the whole ESR pattern at charge 0 (with a neutral H atom or a hole on O), in mT", "methods_and_checks": ["Plane-wave PAW DFT in VASP 6.6.1, with the potentials In_d, Ga_d_GW, Zn, O and H, at 450 eV, in a periodic amorphous cell of about 72 metal atoms, made self-consistent at the one k-point (¼, ¼, ¼). Each run begins with a rough one in PBEsol, which in a charged cell gives a BRMIX warning, as it starts from neutral atoms. Every run is a single point at a structure that r²SCAN relaxed in our DFT code, in a cell that a learned potential had quenched. A defect's structure is a minimum from a search about one site. It needn't be the lowest there, nor its charge the stable one. The cell has one defect for about 100 O, and a uniform background cancels any charge. Its O are matched to the perfect film's by the least movement, which also names any vacant site, and a distance from the defect is from the nearest of that site and its H. r²SCAN and LAK are meta-GGAs, and HSE06 is a screened hybrid. A hyperfine coupling, as ESR or ENDOR sees it, is between the cell's one unpaired electron and a nucleus, with the atoms at rest, scalar relativity and no spin–orbit coupling. It has an isotropic (Fermi contact) part and a dipolar one, and its principal values include both. The core's polarisation is included for O, and left out for the metals. The nuclear g-factors are 5.586 for ¹H, −0.758 for ¹⁷O, 1.231 for ¹¹⁵In, 1.344 for ⁶⁹Ga and 0.350 for ⁶⁷Zn, from PySCF's table. An atom's spin is that within its own sphere, so the atoms' spins add up to less than one, and H's small sphere holds only about 37% of a neutral H atom's. The spread is the share of the atoms over which the spin lies, by the participation ratio of their spins' sizes. The pattern's standard deviation is that in field of all the ESR lines together, resolved splittings included, from the couplings of all the cell's In, Ga and H, taken as those isotopes, over all directions, at a g of 2 and in a much greater field. It isn't one line's width, and where one nucleus gives most of it, ESR may see separate lines. In, Ga and Zn count as bonded to O within 2.65, 2.35 and 2.5 Å, and to H within 2.45, 2.2 and 2.25, and H to O within 1.3. Such a form is almost never the stable one, and many sites have none. Of about 2,100, 99% lay over the mean of the two neighbouring charges in HSE06, and a neutral H atom by 1.7 to 3.2 eV. In eight small radicals in r²SCAN, each element's largest principal values were on average within 3% of those of PySCF with all electrons. In another, whose spin lies in a p orbital of O, r²SCAN's isotropic part there was 50% too large, and HSE06's 4%. At a Zn with spin in its d shell, the core's term that is left out can exceed the isotropic coupling. In six defects' cells in r²SCAN, four k-points moved the largest isotropic coupling by at most 3%, though in three the gap closed, so a larger cell, which wasn't tried, might not hold the electron so. LAK's and HSE06's values are at r²SCAN's structure, and would differ at their own. No second code has repeated a film. Against the largest principal values at ten nuclei, of interstitial Zn in ZnSe, H in CaF₂, muonium in MgO and the radicals ZnH, GaO and InO, HSE06's median miss was 5%, with eight within 30%, which passes our bars of 15% and three quarters. r²SCAN's was 5%, and LAK's 6%. But the only Ga and In among them, in GaO and InO, were 46 and 68% too small in HSE06, 30 and 44% in r²SCAN, and 10 and 12% in LAK. We found no measured coupling of a vacancy, or in a film."], "members": [{"member": "cell 2, site 116", "note": "Its form relaxes to another structure in HSE06, and ionises.", "r²SCAN": 12.9, "LAK": 12.7, "HSE06": 14.4}, {"member": "cell 2, site 81", "r²SCAN": 21.4, "LAK": 21.2, "HSE06": 22.1}, {"member": "cell 3, site 116", "note": "Its form relaxes to another structure in HSE06, and ionises.", "r²SCAN": 10.3, "LAK": 10.2, "HSE06": 12.2}, {"member": "cell 3, site 93", "note": "Its form relaxes to another structure in HSE06, and ionises.", "r²SCAN": 19.6, "LAK": 19.9, "HSE06": 22.4}, {"member": "cell 4, site 114", "note": "Its form relaxes to another structure in HSE06, and ionises."}, {"member": "cell 6, site 156", "note": "Its form relaxes to another structure in HSE06, and ionises.", "r²SCAN": 25.2, "LAK": 23.9, "HSE06": 26.1}, {"member": "cell 7, site 120"}, {"member": "cell 7, site 147", "r²SCAN": 16.5, "LAK": 16.5, "HSE06": 18.3}, {"member": "cell 7, site 152", "note": "Its form relaxes to another structure in HSE06, and ionises."}, {"member": "cell 8, site 142"}]}, {"quantity": "¹H's isotropic coupling at an H that isn't a hydroxyl's at charge 0 (with a neutral H atom or a hole on O), in MHz", "methods_and_checks": ["Plane-wave PAW DFT in VASP 6.6.1, with the potentials In_d, Ga_d_GW, Zn, O and H, at 450 eV, in a periodic amorphous cell of about 72 metal atoms, made self-consistent at the one k-point (¼, ¼, ¼). Each run begins with a rough one in PBEsol, which in a charged cell gives a BRMIX warning, as it starts from neutral atoms. Every run is a single point at a structure that r²SCAN relaxed in our DFT code, in a cell that a learned potential had quenched. A defect's structure is a minimum from a search about one site. It needn't be the lowest there, nor its charge the stable one. The cell has one defect for about 100 O, and a uniform background cancels any charge. Its O are matched to the perfect film's by the least movement, which also names any vacant site, and a distance from the defect is from the nearest of that site and its H. r²SCAN and LAK are meta-GGAs, and HSE06 is a screened hybrid. A hyperfine coupling, as ESR or ENDOR sees it, is between the cell's one unpaired electron and a nucleus, with the atoms at rest, scalar relativity and no spin–orbit coupling. It has an isotropic (Fermi contact) part and a dipolar one, and its principal values include both. The core's polarisation is included for O, and left out for the metals. The nuclear g-factors are 5.586 for ¹H, −0.758 for ¹⁷O, 1.231 for ¹¹⁵In, 1.344 for ⁶⁹Ga and 0.350 for ⁶⁷Zn, from PySCF's table. An atom's spin is that within its own sphere, so the atoms' spins add up to less than one, and H's small sphere holds only about 37% of a neutral H atom's. The spread is the share of the atoms over which the spin lies, by the participation ratio of their spins' sizes. The pattern's standard deviation is that in field of all the ESR lines together, resolved splittings included, from the couplings of all the cell's In, Ga and H, taken as those isotopes, over all directions, at a g of 2 and in a much greater field. It isn't one line's width, and where one nucleus gives most of it, ESR may see separate lines. In, Ga and Zn count as bonded to O within 2.65, 2.35 and 2.5 Å, and to H within 2.45, 2.2 and 2.25, and H to O within 1.3. Such a form is almost never the stable one, and many sites have none. Of about 2,100, 99% lay over the mean of the two neighbouring charges in HSE06, and a neutral H atom by 1.7 to 3.2 eV. In eight small radicals in r²SCAN, each element's largest principal values were on average within 3% of those of PySCF with all electrons. In another, whose spin lies in a p orbital of O, r²SCAN's isotropic part there was 50% too large, and HSE06's 4%. At a Zn with spin in its d shell, the core's term that is left out can exceed the isotropic coupling. In six defects' cells in r²SCAN, four k-points moved the largest isotropic coupling by at most 3%, though in three the gap closed, so a larger cell, which wasn't tried, might not hold the electron so. LAK's and HSE06's values are at r²SCAN's structure, and would differ at their own. No second code has repeated a film. Against the largest principal values at ten nuclei, of interstitial Zn in ZnSe, H in CaF₂, muonium in MgO and the radicals ZnH, GaO and InO, HSE06's median miss was 5%, with eight within 30%, which passes our bars of 15% and three quarters. r²SCAN's was 5%, and LAK's 6%. But the only Ga and In among them, in GaO and InO, were 46 and 68% too small in HSE06, 30 and 44% in r²SCAN, and 10 and 12% in LAK. We found no measured coupling of a vacancy, or in a film."], "members": [{"note": "Its form relaxes to another structure in HSE06, and ionises.", "r²SCAN": 693.0, "LAK": 673.0, "HSE06": 782.0}, {"r²SCAN": 1009.0, "LAK": 1004.0, "HSE06": 1041.0}, {"note": "Its form relaxes to another structure in HSE06, and ionises.", "r²SCAN": 559.0, "LAK": 547.0, "HSE06": 672.0}, {"note": "Its form relaxes to another structure in HSE06, and ionises.", "r²SCAN": 829.0, "LAK": 818.0, "HSE06": 928.0}, {"note": "Its form relaxes to another structure in HSE06, and ionises."}, {"note": "Its form relaxes to another structure in HSE06, and ionises.", "r²SCAN": 838.0, "LAK": 833.0, "HSE06": 869.0}, {"r²SCAN": 900.0, "LAK": 894.0, "HSE06": 1005.0}, {"note": "Its form relaxes to another structure in HSE06, and ionises."}]}, {"quantity": "⁶⁷Zn's isotropic coupling at the metal with the most spin at charge 0 (with a neutral H atom or a hole on O), in MHz", "methods_and_checks": ["Plane-wave PAW DFT in VASP 6.6.1, with the potentials In_d, Ga_d_GW, Zn, O and H, at 450 eV, in a periodic amorphous cell of about 72 metal atoms, made self-consistent at the one k-point (¼, ¼, ¼). Each run begins with a rough one in PBEsol, which in a charged cell gives a BRMIX warning, as it starts from neutral atoms. Every run is a single point at a structure that r²SCAN relaxed in our DFT code, in a cell that a learned potential had quenched. A defect's structure is a minimum from a search about one site. It needn't be the lowest there, nor its charge the stable one. The cell has one defect for about 100 O, and a uniform background cancels any charge. Its O are matched to the perfect film's by the least movement, which also names any vacant site, and a distance from the defect is from the nearest of that site and its H. r²SCAN and LAK are meta-GGAs, and HSE06 is a screened hybrid. A hyperfine coupling, as ESR or ENDOR sees it, is between the cell's one unpaired electron and a nucleus, with the atoms at rest, scalar relativity and no spin–orbit coupling. It has an isotropic (Fermi contact) part and a dipolar one, and its principal values include both. The core's polarisation is included for O, and left out for the metals. The nuclear g-factors are 5.586 for ¹H, −0.758 for ¹⁷O, 1.231 for ¹¹⁵In, 1.344 for ⁶⁹Ga and 0.350 for ⁶⁷Zn, from PySCF's table. An atom's spin is that within its own sphere, so the atoms' spins add up to less than one, and H's small sphere holds only about 37% of a neutral H atom's. The spread is the share of the atoms over which the spin lies, by the participation ratio of their spins' sizes. The pattern's standard deviation is that in field of all the ESR lines together, resolved splittings included, from the couplings of all the cell's In, Ga and H, taken as those isotopes, over all directions, at a g of 2 and in a much greater field. It isn't one line's width, and where one nucleus gives most of it, ESR may see separate lines. In, Ga and Zn count as bonded to O within 2.65, 2.35 and 2.5 Å, and to H within 2.45, 2.2 and 2.25, and H to O within 1.3. Such a form is almost never the stable one, and many sites have none. Of about 2,100, 99% lay over the mean of the two neighbouring charges in HSE06, and a neutral H atom by 1.7 to 3.2 eV. In eight small radicals in r²SCAN, each element's largest principal values were on average within 3% of those of PySCF with all electrons. In another, whose spin lies in a p orbital of O, r²SCAN's isotropic part there was 50% too large, and HSE06's 4%. At a Zn with spin in its d shell, the core's term that is left out can exceed the isotropic coupling. In six defects' cells in r²SCAN, four k-points moved the largest isotropic coupling by at most 3%, though in three the gap closed, so a larger cell, which wasn't tried, might not hold the electron so. LAK's and HSE06's values are at r²SCAN's structure, and would differ at their own. No second code has repeated a film. Against the largest principal values at ten nuclei, of interstitial Zn in ZnSe, H in CaF₂, muonium in MgO and the radicals ZnH, GaO and InO, HSE06's median miss was 5%, with eight within 30%, which passes our bars of 15% and three quarters. r²SCAN's was 5%, and LAK's 6%. But the only Ga and In among them, in GaO and InO, were 46 and 68% too small in HSE06, 30 and 44% in r²SCAN, and 10 and 12% in LAK. We found no measured coupling of a vacancy, or in a film."], "members": [{"member": "cell 2, site 116, Zn 54 (5 O and 1 H)", "note": "Its form relaxes to another structure in HSE06, and ionises.", "r²SCAN": -56.0, "LAK": -56.0}, {"member": "cell 2, site 81, Zn 62 (4 O and 1 H)", "r²SCAN": -72.0, "LAK": -73.0, "HSE06": -67.0}, {"member": "cell 3, site 116, Zn 55 (3 O and 1 H)", "note": "Its form relaxes to another structure in HSE06, and ionises.", "r²SCAN": -26.0, "LAK": -26.0, "HSE06": -28.0}, {"member": "cell 3, site 93, Zn 62 (4 O and 1 H)", "note": "Its form relaxes to another structure in HSE06, and ionises.", "r²SCAN": -64.0, "LAK": -66.0, "HSE06": -61.0}, {"note": "Its form relaxes to another structure in HSE06, and ionises."}, {"member": "cell 6, site 156, Zn 61 (4 O and 1 H)", "note": "Its form relaxes to another structure in HSE06, and ionises.", "r²SCAN": -42.0, "LAK": -43.0, "HSE06": -41.0}, {"member": "cell 7, site 147, Zn 51 (4 O and 1 H)", "r²SCAN": -47.0, "HSE06": -47.0}, {"note": "Its form relaxes to another structure in HSE06, and ionises.", "r²SCAN": -7.0, "LAK": -7.0}]}]}